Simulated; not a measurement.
{"formula": "LiBaB9O15", "space_group": "R3c", "property": "infrared spectrum", "method": {"name": "r²SCAN, from the harmonic vibrations at Γ and the Born charges", "program": "dft", "known_error": "In our tests of r²SCAN on 200 measured infrared and Raman lines of 41 crystals, half of the frequencies were within 1.6% and nine in ten within 7%, soft ones worst, but no intensity was compared with a measurement."}, "notes": ["By symmetry, the optical modes are 25A1 + 51E, seen in both Raman and infrared spectra; and 26A2, seen in neither.", "Only a few kinds of bond are examined in naming a mode's motion, so it may also stretch others.", "The lines are at their harmonic, transverse frequencies. Stability away from Γ wasn't calculated. Intensities are areas, averaged over directions and for a mole of the formula as it's written. A relative one has the largest as 100, and is null where symmetry forbids the line. Brackets give the direction of the field that is absorbed. Only the main shares of the kinetic energy are given.", "The remaining notes are on the crystal's structure and ground state.", "The gap in r²SCAN is typically 20 to 30% too narrow, by our tests."], "caution": "Some of these results are doubtful; see the notes after them.", "structure": {"cell": {"a": 11.001, "c": 17.074}, "sites": [["Li", "6a", 0, 0, -0.0001], ["Ba", "6a", 0, 0, 0.2389], ["B", "18b", -0.0014, 0.43, 0.4831], ["B", "18b", 0.0656, 0.2684, 0.4222], ["B", "18b", 0.1296, 0.3984, 0.2111], ["O", "18b", 0.0168, 0.2682, 0.2053], ["O", "18b", 0.079, 0.3972, 0.4273], ["O", "18b", 0.1048, 0.5513, 0.0267], ["O", "18b", 0.1603, 0.4958, 0.1506], ["O", "18b", 0.2184, 0.4405, 0.2729]], "relaxed_in": "r²SCAN", "starting_structure": "a measured one from the Crystallography Open Database"}, "values": {"infrared_active_lines": 76, "strongest_line_cm-1": 1001, "its_intensity_km_per_mol": 2725, "total_intensity_km_per_mol": 22421, "highest_polar_longitudinal_frequency_cm-1": 1519, "lines": [{"frequency_cm-1": 43, "symmetry": "A1 (∥ c)", "relative_intensity": 5, "raman_active": true, "kinetic_energy": "Ba 53%, O 23%, Li 16%"}, {"frequency_cm-1": 62, "symmetry": "A2", "relative_intensity": null, "raman_active": false, "kinetic_energy": "Ba 78%"}, {"frequency_cm-1": 67, "symmetry": "A2", "relative_intensity": null, "raman_active": false, "kinetic_energy": "O 50%, Ba 20%, B 17%"}, {"frequency_cm-1": 87, "symmetry": "E (⊥ c)", "relative_intensity": 0, "raman_active": true, "kinetic_energy": "Ba 69%, O 24%"}, {"frequency_cm-1": 93, "symmetry": "A1 (∥ c)", "relative_intensity": 0, "raman_active": true, "kinetic_energy": "O 65%, Li 17%"}, {"frequency_cm-1": 95, "symmetry": "A2", "relative_intensity": null, "raman_active": false, "kinetic_energy": "O 81%, B 18%"}, {"frequency_cm-1": 97, "symmetry": "E (⊥ c)", "relative_intensity": 4, "raman_active": true, "kinetic_energy": "Ba 62%, O 28%"}, {"frequency_cm-1": 101, "symmetry": "E (⊥ c)", "relative_intensity": 1, "raman_active": true, "kinetic_energy": "O 66%, B 23%"}, {"frequency_cm-1": 104, "symmetry": "E (⊥ c)", "relative_intensity": 1, "raman_active": true, "kinetic_energy": "O 63%, Ba 26%"}, {"frequency_cm-1": 122, "symmetry": "E (⊥ c)", "relative_intensity": 0, "raman_active": true, "kinetic_energy": "O 90%"}, {"frequency_cm-1": 132, "symmetry": "E (⊥ c)", "relative_intensity": 0, "raman_active": true, "kinetic_energy": "O 79%, B 20%"}, {"frequency_cm-1": 135, "symmetry": "A2", "relative_intensity": null, "raman_active": false, "kinetic_energy": "Li 58%, O 35%"}, {"frequency_cm-1": 137, "symmetry": "A1 (∥ c)", "relative_intensity": 0, "raman_active": true, "kinetic_energy": "O 58%, Li 20%, B 17%"}, {"frequency_cm-1": 145, "symmetry": "E (⊥ c)", "relative_intensity": 0, "raman_active": true, "kinetic_energy": "O 80%, B 16%"}, {"frequency_cm-1": 159, "symmetry": "A2", "relative_intensity": null, "raman_active": false, "kinetic_energy": "O 91%"}, {"frequency_cm-1": 160, "symmetry": "A1 (∥ c)", "relative_intensity": 0, "raman_active": true, "kinetic_energy": "O 84%, B 16%"}, {"frequency_cm-1": 162, "symmetry": "A1 (∥ c)", "relative_intensity": 2, "raman_active": true, "kinetic_energy": "O 45%, Li 41%"}, {"frequency_cm-1": 176, "symmetry": "A2", "relative_intensity": null, "raman_active": false, "kinetic_energy": "O 74%, Li 18%"}, {"frequency_cm-1": 182, "symmetry": "E (⊥ c)", "relative_intensity": 0, "raman_active": true, "kinetic_energy": "O 84%"}, {"frequency_cm-1": 203, "symmetry": "E (⊥ c)", "relative_intensity": 0, "raman_active": true, "kinetic_energy": "O 92%"}, {"frequency_cm-1": 212, "symmetry": "A1 (∥ c)", "relative_intensity": 0, "raman_active": true, "kinetic_energy": "O 83%, B 16%"}, {"frequency_cm-1": 229, "symmetry": "A1 (∥ c)", "relative_intensity": 0, "raman_active": true, "kinetic_energy": "O 85%"}, {"frequency_cm-1": 243, "symmetry": "E (⊥ c)", "relative_intensity": 0, "raman_active": true, "kinetic_energy": "O 81%, B 17%"}, {"frequency_cm-1": 254, "symmetry": "E (⊥ c)", "relative_intensity": 0, "raman_active": true, "kinetic_energy": "O 92%"}, {"frequency_cm-1": 317, "symmetry": "E (⊥ c)", "relative_intensity": 0, "raman_active": true, "kinetic_energy": "O 74%, Li 15%"}, {"frequency_cm-1": 321, "symmetry": "A2", "relative_intensity": null, "raman_active": false, "kinetic_energy": "O 81%, B 18%"}, {"frequency_cm-1": 335, "symmetry": "E (⊥ c)", "relative_intensity": 4, "raman_active": true, "kinetic_energy": "O 72%, Li 15%"}, {"frequency_cm-1": 346, "symmetry": "E (⊥ c)", "relative_intensity": 0, "raman_active": true, "kinetic_energy": "O 83%, B 15%"}, {"frequency_cm-1": 347, "symmetry": "A2", "relative_intensity": null, "raman_active": false, "kinetic_energy": "O 79%, B 21%"}, {"frequency_cm-1": 349, "symmetry": "E (⊥ c)", "relative_intensity": 0, "raman_active": true, "kinetic_energy": "O 84%"}, {"frequency_cm-1": 371, "symmetry": "A1 (∥ c)", "relative_intensity": 0, "raman_active": true, "kinetic_energy": "O 92%"}, {"frequency_cm-1": 381, "symmetry": "A2", "relative_intensity": null, "raman_active": false, "kinetic_energy": "O 86%"}, {"frequency_cm-1": 397, "symmetry": "E (⊥ c)", "relative_intensity": 0, "raman_active": true, "kinetic_energy": "O 81%, B 19%"}, {"frequency_cm-1": 404, "symmetry": "A1 (∥ c)", "relative_intensity": 0, "raman_active": true, "kinetic_energy": "O 84%"}, {"frequency_cm-1": 452, "symmetry": "E (⊥ c)", "relative_intensity": 4, "raman_active": true, "kinetic_energy": "O 61%, Li 27%"}, {"frequency_cm-1": 472, "symmetry": "E (⊥ c)", "relative_intensity": 0, "raman_active": true, "kinetic_energy": "Li 46%, O 43%"}, {"frequency_cm-1": 491, "symmetry": "E (⊥ c)", "relative_intensity": 0, "raman_active": true, "kinetic_energy": "O 59%, B 27%"}, {"frequency_cm-1": 494, "symmetry": "A2", "relative_intensity": null, "raman_active": false, "kinetic_energy": "O 75%, B 25%"}, {"frequency_cm-1": 497, "symmetry": "E (⊥ c)", "relative_intensity": 3, "raman_active": true, "kinetic_energy": "O 77%, B 20%"}, {"frequency_cm-1": 510, "symmetry": "E (⊥ c)", "relative_intensity": 0, "raman_active": true, "kinetic_energy": "O 71%, B 26%"}, {"frequency_cm-1": 521, "symmetry": "A1 (∥ c)", "relative_intensity": 4, "raman_active": true, "kinetic_energy": "O 72%, B 28%"}, {"frequency_cm-1": 524, "symmetry": "A2", "relative_intensity": null, "raman_active": false, "kinetic_energy": "O 83%, B 17%"}, {"frequency_cm-1": 529, "symmetry": "E (⊥ c)", "relative_intensity": 7, "raman_active": true, "kinetic_energy": "O 63%, Li 30%"}, {"frequency_cm-1": 532, "symmetry": "A2", "relative_intensity": null, "raman_active": false, "kinetic_energy": "O 94%"}, {"frequency_cm-1": 534, "symmetry": "A1 (∥ c)", "relative_intensity": 0, "raman_active": true, "kinetic_energy": "O 79%, B 20%"}, {"frequency_cm-1": 542, "symmetry": "E (⊥ c)", "relative_intensity": 1, "raman_active": true, "kinetic_energy": "O 69%, Li 25%"}, {"frequency_cm-1": 589, "symmetry": "E (⊥ c)", "relative_intensity": 3, "raman_active": true, "kinetic_energy": "O 68%, B 30%"}, {"frequency_cm-1": 594, "symmetry": "A2", "relative_intensity": null, "raman_active": false, "kinetic_energy": "O 62%, B 38%"}, {"frequency_cm-1": 610, "symmetry": "E (⊥ c)", "relative_intensity": 0, "raman_active": true, "kinetic_energy": "O 57%, B 43%"}, {"frequency_cm-1": 628, "symmetry": "A1 (∥ c)", "relative_intensity": 0, "raman_active": true, "kinetic_energy": "O 69%, B 31%"}, {"frequency_cm-1": 649, "symmetry": "A1 (∥ c)", "relative_intensity": 2, "raman_active": true, "kinetic_energy": "O 50%, B 50%"}, {"frequency_cm-1": 666, "symmetry": "E (⊥ c)", "relative_intensity": 0, "raman_active": true, "kinetic_energy": "B 62%, O 38%"}, {"frequency_cm-1": 667, "symmetry": "E (⊥ c)", "relative_intensity": 0, "raman_active": true, "kinetic_energy": "B 68%, O 31%"}, {"frequency_cm-1": 676, "symmetry": "A2", "relative_intensity": null, "raman_active": false, "kinetic_energy": "B 71%, O 29%"}, {"frequency_cm-1": 685, "symmetry": "A1 (∥ c)", "relative_intensity": 0, "raman_active": true, "kinetic_energy": "B 58%, O 42%"}, {"frequency_cm-1": 690, "symmetry": "E (⊥ c)", "relative_intensity": 7, "raman_active": true, "kinetic_energy": "B 67%, O 33%"}, {"frequency_cm-1": 700, "symmetry": "A2", "relative_intensity": null, "raman_active": false, "kinetic_energy": "B 78%, O 22%"}, {"frequency_cm-1": 714, "symmetry": "A2", "relative_intensity": null, "raman_active": false, "kinetic_energy": "O 65%, B 35%"}, {"frequency_cm-1": 717, "symmetry": "E (⊥ c)", "relative_intensity": 0, "raman_active": true, "kinetic_energy": "O 54%, B 45%"}, {"frequency_cm-1": 724, "symmetry": "E (⊥ c)", "relative_intensity": 0, "raman_active": true, "kinetic_energy": "B 50%, O 49%"}, {"frequency_cm-1": 735, "symmetry": "A1 (∥ c)", "relative_intensity": 12, "raman_active": true, "kinetic_energy": "B 53%, O 47%"}, {"frequency_cm-1": 763, "symmetry": "E (⊥ c)", "relative_intensity": 0, "raman_active": true, "kinetic_energy": "O 61%, B 39%"}, {"frequency_cm-1": 781, "symmetry": "A1 (∥ c)", "relative_intensity": 0, "raman_active": true, "kinetic_energy": "O 92%"}, {"frequency_cm-1": 783, "symmetry": "E (⊥ c)", "relative_intensity": 0, "raman_active": true, "kinetic_energy": "O 89%"}, {"frequency_cm-1": 783, "symmetry": "A2", "relative_intensity": null, "raman_active": false, "kinetic_energy": "O 91%"}, {"frequency_cm-1": 787, "symmetry": "E (⊥ c)", "relative_intensity": 12, "raman_active": true, "kinetic_energy": "O 90%"}, {"frequency_cm-1": 822, "symmetry": "E (⊥ c)", "relative_intensity": 0, "raman_active": true, "kinetic_energy": "O 68%, B 32%"}, {"frequency_cm-1": 851, "symmetry": "E (⊥ c)", "relative_intensity": 46, "raman_active": true, "kinetic_energy": "O 59%, B 41%"}, {"frequency_cm-1": 852, "symmetry": "A2", "relative_intensity": null, "raman_active": false, "kinetic_energy": "O 79%, B 21%"}, {"frequency_cm-1": 875, "symmetry": "A2", "relative_intensity": null, "raman_active": false, "kinetic_energy": "B 54%, O 46%", "motion": "stretches B–O"}, {"frequency_cm-1": 903, "symmetry": "A1 (∥ c)", "relative_intensity": 59, "raman_active": true, "kinetic_energy": "B 61%, O 39%", "motion": "stretches B–O"}, {"frequency_cm-1": 939, "symmetry": "E (⊥ c)", "relative_intensity": 0, "raman_active": true, "kinetic_energy": "B 60%, O 40%", "motion": "stretches B–O"}, {"frequency_cm-1": 945, "symmetry": "A1 (∥ c)", "relative_intensity": 0, "raman_active": true, "kinetic_energy": "O 55%, B 45%", "motion": "stretches B–O"}, {"frequency_cm-1": 958, "symmetry": "E (⊥ c)", "relative_intensity": 17, "raman_active": true, "kinetic_energy": "B 69%, O 31%", "motion": "stretches B–O"}, {"frequency_cm-1": 979, "symmetry": "A1 (∥ c)", "relative_intensity": 78, "raman_active": true, "kinetic_energy": "B 67%, O 33%", "motion": "stretches B–O"}, {"frequency_cm-1": 988, "symmetry": "E (⊥ c)", "relative_intensity": 1, "raman_active": true, "kinetic_energy": "B 63%, O 37%", "motion": "stretches B–O"}, {"frequency_cm-1": 991, "symmetry": "A1 (∥ c)", "relative_intensity": 2, "raman_active": true, "kinetic_energy": "O 60%, B 40%", "motion": "stretches B–O"}, {"frequency_cm-1": 1001, "symmetry": "E (⊥ c)", "relative_intensity": 100, "raman_active": true, "kinetic_energy": "B 56%, O 44%", "motion": "stretches B–O"}, {"frequency_cm-1": 1007, "symmetry": "E (⊥ c)", "relative_intensity": 11, "raman_active": true, "kinetic_energy": "O 70%, B 30%", "motion": "stretches B–O"}, {"frequency_cm-1": 1009, "symmetry": "A2", "relative_intensity": null, "raman_active": false, "kinetic_energy": "B 50%, O 50%", "motion": "stretches B–O"}, {"frequency_cm-1": 1066, "symmetry": "E (⊥ c)", "relative_intensity": 0, "raman_active": true, "kinetic_energy": "O 55%, B 45%", "motion": "stretches B–O"}, {"frequency_cm-1": 1102, "symmetry": "A2", "relative_intensity": null, "raman_active": false, "kinetic_energy": "B 68%, O 32%", "motion": "stretches B–O"}, {"frequency_cm-1": 1107, "symmetry": "A2", "relative_intensity": null, "raman_active": false, "kinetic_energy": "O 64%, B 36%", "motion": "stretches B–O"}, {"frequency_cm-1": 1112, "symmetry": "E (⊥ c)", "relative_intensity": 17, "raman_active": true, "kinetic_energy": "O 66%, B 33%", "motion": "stretches B–O"}, {"frequency_cm-1": 1115, "symmetry": "A1 (∥ c)", "relative_intensity": 3, "raman_active": true, "kinetic_energy": "O 82%, B 17%", "motion": "stretches B–O"}, {"frequency_cm-1": 1118, "symmetry": "E (⊥ c)", "relative_intensity": 0, "raman_active": true, "kinetic_energy": "O 65%, B 35%", "motion": "stretches B–O"}, {"frequency_cm-1": 1243, "symmetry": "A1 (∥ c)", "relative_intensity": 84, "raman_active": true, "kinetic_energy": "B 64%, O 36%", "motion": "stretches B–O"}, {"frequency_cm-1": 1263, "symmetry": "E (⊥ c)", "relative_intensity": 0, "raman_active": true, "kinetic_energy": "B 67%, O 33%", "motion": "stretches B–O"}, {"frequency_cm-1": 1268, "symmetry": "A2", "relative_intensity": null, "raman_active": false, "kinetic_energy": "B 70%, O 30%", "motion": "stretches B–O"}, {"frequency_cm-1": 1284, "symmetry": "E (⊥ c)", "relative_intensity": 87, "raman_active": true, "kinetic_energy": "B 72%, O 28%", "motion": "stretches B–O"}, {"frequency_cm-1": 1360, "symmetry": "E (⊥ c)", "relative_intensity": 10, "raman_active": true, "kinetic_energy": "B 69%, O 31%", "motion": "stretches B–O"}, {"frequency_cm-1": 1366, "symmetry": "E (⊥ c)", "relative_intensity": 43, "raman_active": true, "kinetic_energy": "B 68%, O 32%", "motion": "stretches B–O"}, {"frequency_cm-1": 1388, "symmetry": "A2", "relative_intensity": null, "raman_active": false, "kinetic_energy": "B 71%, O 29%", "motion": "stretches B–O"}, {"frequency_cm-1": 1402, "symmetry": "A1 (∥ c)", "relative_intensity": 23, "raman_active": true, "kinetic_energy": "B 71%, O 29%", "motion": "stretches B–O"}, {"frequency_cm-1": 1407, "symmetry": "E (⊥ c)", "relative_intensity": 0, "raman_active": true, "kinetic_energy": "B 77%, O 23%", "motion": "stretches B–O"}, {"frequency_cm-1": 1413, "symmetry": "A1 (∥ c)", "relative_intensity": 59, "raman_active": true, "kinetic_energy": "B 74%, O 26%", "motion": "stretches B–O"}, {"frequency_cm-1": 1417, "symmetry": "E (⊥ c)", "relative_intensity": 56, "raman_active": true, "kinetic_energy": "B 78%, O 22%", "motion": "stretches B–O"}, {"frequency_cm-1": 1425, "symmetry": "A1 (∥ c)", "relative_intensity": 0, "raman_active": true, "kinetic_energy": "B 79%, O 21%", "motion": "stretches B–O"}, {"frequency_cm-1": 1462, "symmetry": "A2", "relative_intensity": null, "raman_active": false, "kinetic_energy": "B 71%, O 29%", "motion": "stretches B–O"}, {"frequency_cm-1": 1479, "symmetry": "E (⊥ c)", "relative_intensity": 50, "raman_active": true, "kinetic_energy": "B 71%, O 29%", "motion": "stretches B–O"}, {"frequency_cm-1": 1516, "symmetry": "E (⊥ c)", "relative_intensity": 0, "raman_active": true, "kinetic_energy": "B 70%, O 30%", "motion": "stretches B–O"}, {"frequency_cm-1": 1542, "symmetry": "A2", "relative_intensity": null, "raman_active": false, "kinetic_energy": "B 69%, O 31%", "motion": "stretches B–O"}]}, "ground_state": {"method": "r²SCAN", "program": "dft", "energy_above_hull_meV_per_atom": 0, "magnetic_order": "none"}, "notes_on_the_results": {"notes": ["The second strongest line, at 1284 cm⁻¹, is 87% as strong as the strongest, so a small error could make them change places.", "The Born charges, as means over directions and each element's atoms, are 1.11 for Li, 2.73 for Ba, 2.19 for B and −1.57 for O. A line's dipole needn't follow from the mean Born charges, since their principal values run from 0.72 to 3.14 for B and from −2.63 to −0.55 for O.", "The polar mode at 43 cm⁻¹ is so soft that a small error in the forces would move it far."]}, "run_times": {"this_property": ["r²SCAN DFPT Γ-point phonons, permittivity and Born charges with their ground state (52 atoms, 3×3×3 k-mesh, further k-points of its own for the field's response): 4.6 min on 16 vCPUs (Intel Xeon)."]}}